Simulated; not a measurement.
{"formula": "Tm3Os", "space_group": "Pnma", "property": "Mössbauer parameters", "of": {"nucleus": "189Os"}, "method": {"name": "r²SCAN", "program": "our DFT code", "known_error": "These runs use's own PAW data, which differ from the ground state's."}, "notes": ["The parameters are for atoms at rest. Velocities are for the γ ray of 36.2 keV. The coupling is eQVzz, for the ground level's tabulated quadrupole moment Q of +860 mb (Stone, IAEA, INDC(NDS)-0833, 2021).", "The isomer shift is against a source of ¹⁸⁹Ir, from the density at the nucleus by a straight line that is fitted to the measured shifts of 5 sites. So few sites, none of them in an alloy, make the known error itself unsure, and three of them are complex ions, which we calculated in salts of our own choice. We haven't compared this nucleus's calculated couplings with measured ones. Any hyperfine field from the 4f moments of Tm is left out.", "Spin–orbit coupling is left out, which can move the gradients at and beside Os. In our tests it moved some heavy elements' by next to nothing, and Bi's in Bi₂Se₃ by over half.", "The remaining notes are on the crystal's structure and ground state.", "Tm is calculated as trivalent, with its 4f electrons held in the core, so their moment and levels are left out. Its PAW file is pslibrary's, regenerated with an added f projector that was set by agreement with VASP.", "The ground state's values with spin–orbit coupling are our DFT code's without it, plus the changes that VASP finds in r²SCAN, since our DFT code can't add it with our PAW files that hold 4f electrons in the core."], "values": {"sites": {"Os": {"isomer_shift_mm_per_s": -2.4, "quadrupole_coupling_mm_per_s": 9.57, "Vzz_1e21_V_per_m2": 13.4, "asymmetry": 0.21, "Vzz_axis": "along a"}}}, "structure": {"cell": {"a": 7.285, "b": 8.846, "c": 6.202}, "sites": [["Tm", "4c", 0.0406, 0.25, 0.1265], ["Tm", "8d", 0.1739, 0.0626, 0.6679], ["Os", "4c", 0.3831, 0.25, 0.9642]], "relaxed_in": "r²SCAN", "starting_structure": "a calculated one from the Materials Project"}, "ground_state": {"method": "r²SCAN", "program": "our DFT code", "energy_above_hull_meV_per_atom": null, "magnetic_order_without_4f_moments": null}, "notes_on_the_results": {"notes": ["By Löwdin's projections in our DFT code, Os's d orbitals hold 7.32 electrons, and dxy + dx²−y² − (dxz + dyz)/2 − dz² is −0.03, with z along the axis of Vzz. These counts move charge from anions to cations, so they compare only between sites with like neighbours, and to about 0.03 electron. A positive imbalance makes Vzz more positive, but uneven p orbitals, which aren't counted, often outweigh it.", "The remaining notes are on the crystal's structure and ground state.", "We don't give the energy above the hull, which is in doubt."]}, "run_times": {"this_property": ["Our DFT code, r²SCAN single point with electric field gradients (16 atoms, 480 k-points): 3.1 min on 4 vCPUs (Intel Xeon).", "Our DFT code, r²SCAN single point with electric field gradients on a coarser k-mesh as a check (16 atoms, 240 k-points): 75 s on 4 vCPUs (Intel Xeon).", "Our DFT code, r²SCAN single point (16 atoms, 240 k-points): 21 s on 16 vCPUs (AMD EPYC).", "Together these used 23 vCPU-minutes."]}}